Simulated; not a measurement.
{"material": "VPd₃ on AlN(000-1)", "family": "contacts to nitride semiconductors", "design": {"semiconductor": "AlN", "face": "(000-1)", "contact": "VPd3"}, "name": "VPd₃ on AlN(000-1)", "semiconductor": "AlN", "semiconductor_face": "(000-1)", "contact": "VPd3", "contact_structure": "relaxed from COD 2311010", "contact_space_group": "I4/mmm", "spin": "none, so any magnetic order is left out", "terminating_element": null, "segregated_element": null, "method": "Periodic cells of alternating semiconductor and contact, each with two interfaces and its own orientation of the contact, which takes the strain. The learned potential PET-MAD chose each cell's endings and arrangement. Our DFT code then relaxed all but the semiconductor's middle in r²SCAN (PAW, 480 eV). A barrier joins r²SCAN's Fermi level to the bulk's HSE06 band edges through the electrostatic potential in that middle, with spin–orbit coupling in the valence edge. It is the named face's, and the interface energy is the mean of that face's and the opposite one's. The interface energy is against the bulk semiconductor and the strained contact, whose strain energy is the learned potential's, at the chemical potentials given, which are in the middle of any range that is left free, and against the pure element for any added atoms. That with no reservoir has each cell at the potentials that favour it least, of those that the two crystals allow. A relaxation has settled once its forces are under 0.12 eV/Å and the next step promises under 0.03 eV, or once they are under 0.35 eV/Å and two steps have gained under 0.03 eV.", "check_against_measurements": {"summary": "This method failed its comparison with measurements on such contacts. Against published electron barriers of 13 contacts on GaN and AlN, it was 1.16 eV off (root mean square), though studies of n-type and p-type layers differ by more than that among themselves. Within one study, the difference between two contacts was 1.00 eV off, which is worse than the 0.42 eV of predicting none. AlGaN₂, BN, most compounds and interface energies are unchecked. That comparison came before the search was made to favour stoichiometric faces, and a rerun of most of its cases was still worse than predicting none. The calculated gaps of GaN and AlN are 3.15 and 5.61 eV, against a measured 3.43 (Liu et al., MRS Proceedings) and 6.02 (Physical Review B 82, 075208, 2010). So these values are this method's, and aren't known to be a real contact's.", "properties": {}}, "notes": ["on this polar face the barrier is rough, as the potential's slope in the semiconductor's middle is followed in a straight line to the face", "every interface is clean and at 0 K; the search lets the outer 3 to 4 Å of each crystal mix, which for a reactive metal can take up most or all of the contact, as that may be only 11 Å thick", "the search is short and can miss the lowest arrangement, and the barriers have no image lowering or band bending", "the k-mesh is shifted to leave out the zone's centre, so states at a band's very edge aren't sampled; a negative barrier means that the Fermi level lies in the band, and its size is rough", "VASP supplied the band edges' small steps from the k-mesh to the true extrema, and the spin–orbit shift", "in choosing the cells, any more or less N than a stoichiometric face has was priced at whichever end of the semiconductor's range of chemical potentials favours it least", "the search could add or remove outer atoms, so the element that meets the contact needn't be the one that usually ends this face"], "electron_barrier_eV": 2.7, "hole_barrier_eV": 2.91, "hse06_band_gap_eV": 5.61, "interface_energy_J_per_m2": 1.89, "interface_energy_with_no_reservoir_J_per_m2": 1.95, "values_are": "means over the cells", "cells_without_a_result": 0, "barrier_standard_error_eV": 0.22, "barrier_standard_error_is": "from these cells' scatter", "chemical_potentials_against_the_elements_eV": {"Al": -1.63, "N": -1.63, "V": -0.49, "Pd": -0.16}, "cells": [{"contact_face": "(001)", "contact_strains_percent": [2.9, -0.9], "area_angstrom2": 75.2, "formula": "Al81N81Pd61V19", "electron_barrier_eV": 3.02, "hole_barrier_eV": 2.59, "interface_energy_J_per_m2": 1.85, "rough_electron_barrier_at_the_opposite_face_eV": 2.98, "k_mesh": [6, 2, 1], "largest_force_eV_per_angstrom": 0.026, "relaxation_settled": true, "thickest_mixed_layer_angstrom": 0.0, "contact_atoms": 80, "contact_atoms_over_3.6_angstrom_from_the_semiconductors": 60, "structure_from_the_learned_potential": {"lattice_angstrom": [[4.659, 2.69, 0.0], [-9.318, 10.759, 0.0], [-0.621, 4.613, 38.105]], "species": ["V", "V", "V", "Pd", "Pd", "Pd", "V", "Pd", "V", "Pd", "Pd", "Pd", "Pd", "Pd", "Pd", "Pd", "Pd", "Pd", "Pd", "Pd", "Al", "Al", "Al", "Al", "Al", "Al", "Al", "Al", "Al", "N", "N", "N", "N", "N", "N", "N", "N", "N", "Al", "Al", "Al", "Al", "Al", "Al", "Al", "Al", "Al", "N", "N", "N", "N", "N", "N", "N", "N", "N", "Al", "Al", "Al", "Al", "Al", "Al", "Al", "Al", "Al", "N", "N", "N", "N", "N", "N", "N", "N", "N", "Al", "Al", "Al", "Al", "Al", "Al", "Al", "Al", "Al", "N", "N", "N", "N", "N", "N", "N", "N", "N", "Al", "Al", "Al", "Al", "Al", "Al", "Al", "Al", "Al", "N", "N", "N", "N", "N", "N", "N", "N", "N", "Al", "Al", "Al", "Al", "Al", "Al", "Al", "Al", "Al", "N", "N", "N", "N", "N", "N", "N", "N", "N", "Al", "Al", "Al", "Al", "Al", "Al", "Al", "Al", "Al", "N", "N", "N", "N", "N", "N", "N", "N", "N", "Al", "Al", "Al", "Al", "Al", "Al", "Al", "Al", "Al", "N", "N", "N", "N", "N", "N", "N", "N", "N", "Al", "Al", "Al", "Al", "Al", "Al", "Al", "Al", "Al", "N", "N", "N", "N", "N", "N", "N", "N", "N", "V", "V", "Pd", "Pd", "Pd", "Pd", "V", "Pd", "V", "Pd", "Pd", "Pd", "Pd", "Pd", "Pd", "Pd", "Pd", "Pd", "Pd", "Pd", "V", "Pd", "V", "Pd", "V", "Pd", "V", "Pd", "V", "Pd", "Pd", "Pd", "Pd", "Pd", "Pd", "Pd", "Pd", "Pd", "Pd", "Pd", "V", "Pd", "V", "Pd", "V", "Pd", "V", "Pd", "V", "Pd", "Pd", "Pd", "Pd", "Pd", "Pd", "Pd", "Pd", "Pd", "Pd", "Pd"], "cartesian_positions_angstrom": [[-2.822, 10.243, -14.42], [-0.041, 5.42, -14.416], [-6.569, 11.361, -14.422], [-1.44, 7.833, -14.381], [1.353, 2.996, -14.384], [-4.221, 12.674, -14.365], [-0.944, 1.653, -14.39], [-5.157, 8.932, -14.352], [-3.747, 6.52, -14.378], [-2.353, 4.08, -14.329], [3.192, 2.413, -12.513], [-5.682, 7.029, -12.511], [0.833, 1.125, -12.497], [0.412, 7.317, -12.498], [-3.315, 8.319, -12.484], [-6.988, 9.524, -12.49], [1.84, 4.859, -12.5], [-4.621, 10.805, -12.48], [-1.899, 5.975, -12.463], [-0.478, 3.535, -12.464], [-1.539, 8.06, -10.362], [1.551, 2.706, -10.352], [0.013, 5.387, -10.329], [-3.098, 10.759, -10.281], [-4.652, 13.434, -10.274], [-6.209, 10.762, -10.267], [-4.669, 8.079, -10.259], [-3.108, 5.366, -10.232], [-1.563, 2.693, -10.234], [-3.092, 8.966, -9.686], [-1.541, 6.276, -9.684], [1.559, 0.908, -9.683], [0.006, 3.596, -9.682], [3.108, 3.582, -9.68], [-4.662, 6.276, -9.678], [-4.653, 11.652, -9.661], [-6.213, 8.969, -9.656], [1.547, 6.27, -9.646], [-3.098, 8.962, -7.752], [-1.548, 6.279, -7.751], [1.552, 0.905, -7.75], [0.004, 3.59, -7.75], [3.104, 3.581, -7.749], [-4.665, 6.275, -7.748], [-4.657, 11.653, -7.736], [-6.215, 8.967, -7.733], [1.547, 6.272, -7.729], [-1.549, 2.687, -7.184], [-3.105, 5.383, -7.184], [0.002, 0.001, -7.182], [-4.656, 8.07, -7.184], [1.552, 2.692, -7.176], [-1.552, 8.067, -7.176], [-6.216, 10.762, -7.176], [-3.106, 10.753, -7.175], [-0.005, 5.377, -7.17], [-6.212, 10.761, -5.264], [-4.657, 8.069, -5.267], [-3.105, 10.756, -5.263], [-3.105, 5.381, -5.268], [-1.552, 8.069, -5.264], [-1.55, 2.688, -5.268], [-0.002, 5.378, -5.261], [0.001, 0.001, -5.267], [1.553, 2.69, -5.264], [1.552, 0.896, -4.687], [-6.211, 8.966, -4.689], [-4.658, 11.656, -4.689], [-4.658, 6.276, -4.689], [-3.106, 8.964, -4.686], [-3.105, 3.586, -4.691], [-1.554, 6.276, -4.686], [3.106, 3.586, -4.688], [-0.0, 3.585, -4.686], [1.553, 0.897, -2.781], [-6.212, 8.966, -2.781], [-4.659, 11.656, -2.781], [-4.659, 6.276, -2.781], [-3.106, 8.966, -2.781], [-3.106, 3.586, -2.781], [-1.553, 6.276, -2.781], [3.106, 3.586, -2.781], [0.0, 3.586, -2.781], [-6.212, 10.759, -2.193], [-4.659, 8.069, -2.193], [-3.106, 10.759, -2.193], [-3.106, 5.38, -2.193], [-1.553, 8.069, -2.193], [-1.553, 2.69, -2.193], [0.0, 5.38, -2.193], [0.0, 0.0, -2.193], [1.553, 2.69, -2.193], [-6.212, 10.759, -0.294], [-4.659, 8.069, -0.294], [-3.106, 10.759, -0.294], [-3.106, 5.38, -0.294], [-1.553, 8.069, -0.294], [-1.553, 2.69, -0.294], [0.0, 5.38, -0.294], [0.0, 0.0, -0.294], [1.553, 2.69, -0.294], [1.553, 0.897, 0.294], [-6.212, 8.966, 0.294], [-4.659, 11.656, 0.294], [-4.659, 6.276, 0.294], [-3.106, 8.966, 0.294], [-3.106, 3.586, 0.294], [-1.553, 6.276, 0.294], [3.106, 3.586, 0.294], [0.0, 3.586, 0.294], [1.553, 0.897, 2.193], [-6.212, 8.966, 2.193], [-4.659, 11.656, 2.193], [-4.659, 6.276, 2.193], [-3.106, 8.966, 2.193], [-3.106, 3.586, 2.193], [-1.553, 6.276, 2.193], [3.106, 3.586, 2.193], [0.0, 3.586, 2.193], [-6.212, 10.759, 2.781], [-4.659, 8.069, 2.781], [-3.106, 10.759, 2.781], [-3.106, 5.38, 2.781], [-1.553, 8.069, 2.781], [-1.553, 2.69, 2.781], [0.0, 5.38, 2.781], [0.0, 0.0, 2.781], [1.553, 2.69, 2.781], [-6.209, 10.759, 4.674], [-4.657, 8.065, 4.672], [-3.103, 10.754, 4.669], [-3.104, 5.38, 4.688], [-1.55, 8.066, 4.685], [-1.556, 2.693, 4.672], [-0.001, 5.383, 4.684], [0.002, 0.001, 4.674], [1.55, 2.695, 4.668], [1.555, 0.904, 5.264], [-6.21, 8.96, 5.269], [-4.652, 11.652, 5.266], [-4.66, 6.28, 5.292], [-3.11, 8.964, 5.277], [-3.103, 3.583, 5.292], [-1.552, 6.275, 5.295], [3.102, 3.589, 5.267], [-0.004, 3.585, 5.278], [1.552, 0.912, 7.148], [3.106, 3.592, 7.15], [-4.645, 11.647, 7.152], [-6.208, 8.962, 7.153], [-0.003, 3.591, 7.165], [-3.105, 8.961, 7.165], [1.552, 6.272, 7.192], [-4.662, 6.279, 7.193], [-1.564, 6.271, 7.202], [-6.214, 10.758, 7.722], [4.658, 2.69, 7.721], [-1.565, 8.079, 7.776], [0.0, 5.365, 7.783], [-3.124, 5.367, 7.791], [1.554, 2.712, 7.775], [-3.086, 10.747, 7.778], [-1.535, 2.676, 7.803], [-4.663, 8.092, 7.806], [-6.211, 10.816, 9.594], [-9.265, 10.727, 9.593], [-1.532, 8.056, 9.671], [1.553, 2.681, 9.664], [0.003, 5.403, 9.678], [-3.113, 10.755, 9.67], [-1.55, 2.671, 9.696], [-3.112, 5.373, 9.714], [-4.672, 8.078, 9.703], [-1.553, 6.27, 10.136], [-4.657, 11.649, 10.107], [1.55, 0.899, 10.118], [-4.686, 6.301, 10.235], [1.566, 6.235, 10.238], [3.156, 3.509, 10.284], [-6.253, 9.043, 10.288], [-0.0, 3.595, 10.324], [-3.098, 8.957, 10.333], [3.342, 3.102, 12.144], [-6.523, 9.42, 12.146], [-1.749, 6.529, 12.205], [-4.388, 11.18, 12.17], [1.258, 1.394, 12.178], [-3.946, 4.936, 12.232], [-0.046, 3.614, 12.225], [2.104, 5.293, 12.223], [-3.017, 8.758, 12.237], [-5.254, 7.264, 12.25], [-4.841, 9.24, 14.102], [-2.515, 10.574, 14.113], [-0.645, 1.958, 14.124], [1.687, 3.314, 14.132], [-8.561, 10.309, 14.124], [-6.23, 11.651, 14.123], [0.262, 5.721, 14.183], [-2.031, 4.402, 14.182], [-1.134, 8.17, 14.298], [-3.456, 6.827, 14.298], [1.232, 1.402, 16.042], [-6.703, 9.767, 16.045], [-4.385, 11.133, 16.039], [-3.02, 8.755, 16.087], [-1.569, 6.243, 16.053], [-0.182, 3.842, 16.053], [2.124, 5.233, 16.067], [3.555, 2.76, 16.046], [-5.334, 7.382, 16.114], [-3.888, 4.88, 16.094], [-6.241, 11.652, 17.973], [-8.568, 10.307, 17.974], [-2.522, 10.593, 17.999], [-4.856, 9.246, 17.999], [0.282, 5.722, 18.002], [-2.041, 4.381, 18.0], [-0.648, 1.962, 17.961], [1.683, 3.308, 17.959], [-3.45, 6.813, 17.974], [-1.121, 8.158, 17.976], [-0.179, 3.836, 19.884], [1.215, 1.432, 19.885], [3.538, 2.778, 19.878], [-4.386, 11.124, 19.902], [-2.986, 8.692, 19.888], [-1.591, 6.28, 19.893], [-3.917, 4.933, 19.889], [2.155, 5.177, 19.89], [-6.71, 9.776, 19.901], [-5.307, 7.348, 19.892], [1.681, 3.306, 21.808], [-0.65, 1.964, 21.805], [-8.576, 10.312, 21.804], [-6.242, 11.654, 21.814], [-1.123, 8.157, 21.806], [-3.449, 6.816, 21.817], [-2.049, 4.387, 21.8], [0.282, 5.726, 21.794], [-4.84, 9.227, 21.817], [-2.515, 10.569, 21.806]]}, "structure_relaxed_in_r2scan": {"lattice_angstrom": [[4.659, 2.69, 0.0], [-9.318, 10.759, 0.0], [-0.701, 4.571, 38.083]], "species": ["V", "V", "V", "Pd", "Pd", "Pd", "V", "Pd", "V", "Pd", "Pd", "Pd", "Pd", "Pd", "Pd", "Pd", "Pd", "Pd", "Pd", "Pd", "Al", "Al", "Al", "Al", "Al", "Al", "Al", "Al", "Al", "N", "N", "N", "N", "N", "N", "N", "N", "N", "Al", "Al", "Al", "Al", "Al", "Al", "Al", "Al", "Al", "N", "N", "N", "N", "N", "N", "N", "N", "N", "Al", "Al", "Al", "Al", "Al", "Al", "Al", "Al", "Al", "N", "N", "N", "N", "N", "N", "N", "N", "N", "Al", "Al", "Al", "Al", "Al", "Al", "Al", "Al", "Al", "N", "N", "N", "N", "N", "N", "N", "N", "N", "Al", "Al", "Al", "Al", "Al", "Al", "Al", "Al", "Al", "N", "N", "N", "N", "N", "N", "N", "N", "N", "Al", "Al", "Al", "Al", "Al", "Al", "Al", "Al", "Al", "N", "N", "N", "N", "N", "N", "N", "N", "N", "Al", "Al", "Al", "Al", "Al", "Al", "Al", "Al", "Al", "N", "N", "N", "N", "N", "N", "N", "N", "N", "Al", "Al", "Al", "Al", "Al", "Al", "Al", "Al", "Al", "N", "N", "N", "N", "N", "N", "N", "N", "N", "Al", "Al", "Al", "Al", "Al", "Al", "Al", "Al", "Al", "N", "N", "N", "N", "N", "N", "N", "N", "N", "V", "V", "Pd", "Pd", "Pd", "Pd", "V", "Pd", "V", "Pd", "Pd", "Pd", "Pd", "Pd", "Pd", "Pd", "Pd", "Pd", "Pd", "Pd", "V", "Pd", "V", "Pd", "V", "Pd", "V", "Pd", "V", "Pd", "Pd", "Pd", "Pd", "Pd", "Pd", "Pd", "Pd", "Pd", "Pd", "Pd", "V", "Pd", "V", "Pd", "V", "Pd", "V", "Pd", "V", "Pd", "Pd", "Pd", "Pd", "Pd", "Pd", "Pd", "Pd", "Pd", "Pd", "Pd"], "cartesian_positions_angstrom": [[-2.778, 10.291, -14.408], [-0.004, 5.464, -14.413], [-6.516, 11.396, -14.418], [-1.397, 7.846, -14.391], [1.4, 3.003, -14.388], [-4.172, 12.739, -14.378], [-0.881, 1.69, -14.357], [-5.082, 8.973, -14.357], [-3.671, 6.546, -14.351], [-2.269, 4.162, -14.337], [3.239, 2.44, -12.528], [-5.629, 7.061, -12.544], [0.873, 1.161, -12.489], [0.477, 7.361, -12.54], [-3.262, 8.349, -12.487], [-6.904, 9.606, -12.53], [1.914, 4.906, -12.565], [-4.512, 10.852, -12.508], [-1.834, 6.02, -12.436], [-0.411, 3.588, -12.459], [-1.532, 8.074, -10.353], [1.563, 2.706, -10.344], [0.02, 5.393, -10.335], [-3.094, 10.76, -10.305], [-4.661, 13.446, -10.291], [-6.208, 10.764, -10.295], [-4.665, 8.066, -10.285], [-3.116, 5.368, -10.255], [-1.565, 2.689, -10.269], [-3.094, 8.969, -9.678], [-1.541, 6.282, -9.681], [1.56, 0.905, -9.675], [0.01, 3.594, -9.681], [3.106, 3.589, -9.655], [-4.659, 6.276, -9.649], [-4.652, 11.658, -9.663], [-6.206, 8.969, -9.659], [1.554, 6.275, -9.637], [-3.102, 8.962, -7.768], [-1.55, 6.278, -7.768], [1.551, 0.902, -7.766], [0.001, 3.589, -7.768], [3.102, 3.582, -7.758], [-4.665, 6.275, -7.754], [-4.658, 11.652, -7.759], [-6.214, 8.966, -7.757], [1.549, 6.273, -7.747], [-1.55, 2.689, -7.171], [-3.105, 5.382, -7.172], [0.002, -0.001, -7.174], [-4.658, 8.071, -7.172], [1.548, 2.691, -7.17], [-1.556, 8.065, -7.167], [-6.215, 10.761, -7.174], [-3.106, 10.754, -7.173], [-0.005, 5.378, -7.167], [-6.214, 10.76, -5.272], [-4.659, 8.071, -5.271], [-3.107, 10.757, -5.271], [-3.106, 5.381, -5.27], [-1.555, 8.068, -5.268], [-1.551, 2.688, -5.27], [-0.003, 5.378, -5.268], [0.0, -0.001, -5.272], [1.551, 2.689, -5.27], [1.552, 0.896, -4.681], [-6.213, 8.966, -4.683], [-4.66, 11.655, -4.682], [-4.66, 6.277, -4.682], [-3.106, 8.966, -4.68], [-3.106, 3.586, -4.684], [-1.554, 6.275, -4.679], [3.106, 3.585, -4.682], [-0.001, 3.586, -4.679], [1.553, 0.897, -2.781], [-6.212, 8.966, -2.781], [-4.659, 11.656, -2.781], [-4.659, 6.276, -2.781], [-3.106, 8.966, -2.781], [-3.106, 3.586, -2.781], [-1.553, 6.276, -2.781], [3.106, 3.586, -2.781], [0.0, 3.586, -2.781], [-6.212, 10.759, -2.193], [-4.659, 8.069, -2.193], [-3.106, 10.759, -2.193], [-3.106, 5.38, -2.193], [-1.553, 8.069, -2.193], [-1.553, 2.69, -2.193], [0.0, 5.38, -2.193], [0.0, 0.0, -2.193], [1.553, 2.69, -2.193], [-6.212, 10.759, -0.294], [-4.659, 8.069, -0.294], [-3.106, 10.759, -0.294], [-3.106, 5.38, -0.294], [-1.553, 8.069, -0.294], [-1.553, 2.69, -0.294], [0.0, 5.38, -0.294], [0.0, 0.0, -0.294], [1.553, 2.69, -0.294], [1.553, 0.897, 0.294], [-6.212, 8.966, 0.294], [-4.659, 11.656, 0.294], [-4.659, 6.276, 0.294], [-3.106, 8.966, 0.294], [-3.106, 3.586, 0.294], [-1.553, 6.276, 0.294], [3.106, 3.586, 0.294], [0.0, 3.586, 0.294], [1.553, 0.897, 2.193], [-6.212, 8.966, 2.193], [-4.659, 11.656, 2.193], [-4.659, 6.276, 2.193], [-3.106, 8.966, 2.193], [-3.106, 3.586, 2.193], [-1.553, 6.276, 2.193], [3.106, 3.586, 2.193], [0.0, 3.586, 2.193], [-6.212, 10.759, 2.781], [-4.659, 8.069, 2.781], [-3.106, 10.759, 2.781], [-3.106, 5.38, 2.781], [-1.553, 8.069, 2.781], [-1.553, 2.69, 2.781], [0.0, 5.38, 2.781], [0.0, 0.0, 2.781], [1.553, 2.69, 2.781], [-6.207, 10.76, 4.681], [-4.656, 8.064, 4.676], [-3.102, 10.753, 4.673], [-3.106, 5.38, 4.696], [-1.549, 8.067, 4.69], [-1.556, 2.695, 4.676], [0.0, 5.384, 4.688], [0.003, 0.001, 4.681], [1.55, 2.696, 4.671], [1.557, 0.908, 5.255], [-6.208, 8.959, 5.258], [-4.646, 11.651, 5.261], [-4.659, 6.282, 5.29], [-3.108, 8.962, 5.27], [-3.102, 3.583, 5.287], [-1.551, 6.276, 5.284], [3.102, 3.592, 5.254], [-0.003, 3.587, 5.268], [1.552, 0.917, 7.149], [3.106, 3.595, 7.143], [-4.64, 11.642, 7.159], [-6.204, 8.958, 7.148], [-0.001, 3.592, 7.164], [-3.103, 8.961, 7.167], [1.557, 6.27, 7.201], [-4.66, 6.284, 7.206], [-1.56, 6.272, 7.198], [-6.217, 10.751, 7.689], [4.655, 2.692, 7.687], [-1.564, 8.077, 7.767], [-0.001, 5.366, 7.771], [-3.115, 5.371, 7.77], [1.557, 2.72, 7.761], [-3.074, 10.742, 7.769], [-1.528, 2.675, 7.792], [-4.658, 8.099, 7.806], [-6.224, 10.809, 9.568], [-9.277, 10.724, 9.567], [-1.532, 8.06, 9.674], [1.551, 2.691, 9.667], [0.002, 5.402, 9.682], [-3.1, 10.749, 9.679], [-1.541, 2.662, 9.702], [-3.114, 5.37, 9.697], [-4.675, 8.091, 9.722], [-1.558, 6.274, 10.138], [-4.658, 11.634, 10.025], [1.537, 0.904, 10.055], [-4.68, 6.3, 10.193], [1.57, 6.236, 10.198], [3.158, 3.498, 10.289], [-6.266, 9.057, 10.312], [0.002, 3.598, 10.338], [-3.092, 8.96, 10.364], [3.389, 3.017, 12.147], [-6.602, 9.56, 12.156], [-1.714, 6.435, 12.22], [-4.658, 11.516, 12.112], [1.352, 1.166, 12.143], [-3.97, 4.947, 12.267], [-0.103, 3.678, 12.248], [2.08, 5.28, 12.196], [-2.986, 8.645, 12.26], [-5.281, 7.271, 12.217], [-4.871, 9.274, 13.973], [-2.578, 10.59, 13.962], [-0.649, 1.94, 14.036], [1.668, 3.285, 14.038], [-8.59, 10.299, 14.258], [-6.27, 11.642, 14.275], [0.246, 5.708, 14.171], [-2.055, 4.385, 14.171], [-1.161, 8.175, 14.281], [-3.487, 6.826, 14.282], [1.178, 1.437, 16.065], [-6.667, 9.633, 16.034], [-4.405, 11.112, 16.048], [-3.084, 8.826, 16.024], [-1.595, 6.235, 16.015], [-0.178, 3.788, 16.021], [2.109, 5.202, 16.068], [3.475, 2.859, 16.052], [-5.362, 7.377, 16.104], [-3.91, 4.86, 16.065], [-6.266, 11.643, 17.912], [-8.59, 10.3, 17.923], [-2.541, 10.574, 18.03], [-4.874, 9.23, 18.017], [0.254, 5.715, 17.982], [-2.062, 4.375, 17.974], [-0.674, 1.967, 17.993], [1.652, 3.312, 17.986], [-3.475, 6.816, 17.911], [-1.153, 8.158, 17.921], [-0.211, 3.842, 19.878], [1.211, 1.406, 19.881], [3.519, 2.761, 19.869], [-4.436, 11.147, 19.886], [-3.001, 8.666, 19.88], [-1.639, 6.297, 19.869], [-3.941, 4.936, 19.862], [2.122, 5.19, 19.889], [-6.736, 9.785, 19.884], [-5.296, 7.305, 19.886], [1.661, 3.3, 21.797], [-0.676, 1.968, 21.789], [-8.598, 10.311, 21.797], [-6.261, 11.645, 21.824], [-1.141, 8.148, 21.798], [-3.47, 6.811, 21.838], [-2.082, 4.398, 21.781], [0.253, 5.728, 21.764], [-4.861, 9.224, 21.796], [-2.536, 10.57, 21.758]]}}, {"contact_face": "(112)", "contact_strains_percent": [-0.9, -1.5], "area_angstrom2": 50.1, "formula": "Al54N54Pd37V11", "electron_barrier_eV": 2.81, "hole_barrier_eV": 2.79, "interface_energy_J_per_m2": 1.93, "rough_electron_barrier_at_the_opposite_face_eV": 2.96, "k_mesh": [6, 4, 1], "largest_force_eV_per_angstrom": 0.05, "relaxation_settled": true, "thickest_mixed_layer_angstrom": 0.0, "contact_atoms": 48, "contact_atoms_over_3.6_angstrom_from_the_semiconductors": 32, "structure_from_the_learned_potential": {"lattice_angstrom": [[4.659, 2.69, 0.0], [-4.659, 8.069, 0.0], [2.324, 0.115, 36.228]], "species": ["V", "V", "Pd", "Pd", "Pd", "Pd", "Pd", "Pd", "V", "Pd", "Pd", "Pd", "Pd", "Pd", "Pd", "Pd", "Al", "Al", "Al", "Al", "Al", "Al", "N", "N", "N", "N", "N", "N", "Al", "Al", "Al", "Al", "Al", "Al", "N", "N", "N", "N", "N", "N", "Al", "Al", "Al", "Al", "Al", "Al", "N", "N", "N", "N", "N", "N", "Al", "Al", "Al", "Al", "Al", "Al", "N", "N", "N", "N", "N", "N", "Al", "Al", "Al", "Al", "Al", "Al", "N", "N", "N", "N", "N", "N", "Al", "Al", "Al", "Al", "Al", "Al", "N", "N", "N", "N", "N", "N", "Al", "Al", "Al", "Al", "Al", "Al", "N", "N", "N", "N", "N", "N", "Al", "Al", "Al", "Al", "Al", "Al", "N", "N", "N", "N", "N", "N", "Al", "Al", "Al", "Al", "Al", "Al", "N", "N", "N", "N", "N", "N", "V", "V", "Pd", "Pd", "Pd", "Pd", "Pd", "Pd", "Pd", "Pd", "Pd", "Pd", "Pd", "Pd", "V", "V", "V", "V", "Pd", "Pd", "Pd", "Pd", "Pd", "Pd", "V", "V", "Pd", "Pd", "Pd", "Pd", "Pd", "Pd"], "cartesian_positions_angstrom": [[1.562, 5.792, -14.896], [-0.757, 9.8, -14.894], [-3.106, 8.504, -14.946], [-0.788, 4.449, -14.959], [-0.761, 7.127, -14.972], [-0.792, 1.763, -14.956], [1.571, 3.112, -14.938], [-3.114, 5.758, -14.946], [0.002, 3.148, -12.901], [-0.011, 5.776, -12.703], [-0.038, 0.493, -12.672], [-2.272, 4.396, -12.624], [-0.051, 8.512, -12.625], [2.265, 1.778, -12.584], [2.292, 4.438, -12.573], [-2.371, 7.116, -12.554], [-1.567, 8.076, -10.321], [-3.094, 5.396, -10.3], [3.06, 5.386, -10.29], [1.59, 2.682, -10.278], [0.019, 5.39, -10.247], [-4.66, 8.067, -10.244], [-0.001, 3.566, -9.741], [-0.003, 8.956, -9.689], [-1.543, 6.28, -9.675], [1.556, 0.896, -9.656], [1.55, 6.299, -9.645], [3.106, 3.599, -9.647], [-0.001, 3.578, -7.77], [-0.002, 8.96, -7.754], [-1.555, 6.28, -7.749], [-3.102, 8.963, -7.74], [1.554, 6.286, -7.736], [3.105, 3.59, -7.734], [-0.001, 5.37, -7.191], [-1.549, 2.695, -7.177], [1.547, 2.691, -7.18], [0.0, 10.754, -7.178], [-1.55, 8.068, -7.171], [-3.107, 5.387, -7.171], [1.553, 8.072, -5.262], [-1.55, 8.069, -5.262], [3.109, 5.382, -5.264], [-0.0, 5.376, -5.271], [0.001, -0.002, -5.265], [1.55, 2.69, -5.266], [-0.0, 8.966, -4.682], [1.553, 0.896, -4.687], [1.552, 6.275, -4.69], [-1.551, 6.274, -4.686], [3.105, 3.586, -4.689], [-0.0, 3.587, -4.684], [0.0, 8.966, -2.781], [1.553, 0.897, -2.781], [1.553, 6.276, -2.781], [-1.553, 6.276, -2.781], [3.106, 3.586, -2.781], [0.0, 3.586, -2.781], [1.553, 8.069, -2.193], [-1.553, 8.069, -2.193], [3.106, 5.38, -2.193], [0.0, 5.38, -2.193], [0.0, 0.0, -2.193], [1.553, 2.69, -2.193], [1.553, 8.069, -0.294], [-1.553, 8.069, -0.294], [3.106, 5.38, -0.294], [0.0, 5.38, -0.294], [0.0, 0.0, -0.294], [1.553, 2.69, -0.294], [0.0, 8.966, 0.294], [1.553, 0.897, 0.294], [1.553, 6.276, 0.294], [-1.553, 6.276, 0.294], [3.106, 3.586, 0.294], [0.0, 3.586, 0.294], [0.0, 8.966, 2.193], [1.553, 0.897, 2.193], [1.553, 6.276, 2.193], [-1.553, 6.276, 2.193], [3.106, 3.586, 2.193], [0.0, 3.586, 2.193], [1.553, 8.069, 2.781], [-1.553, 8.069, 2.781], [3.106, 5.38, 2.781], [0.0, 5.38, 2.781], [0.0, 0.0, 2.781], [1.553, 2.69, 2.781], [1.553, 8.076, 4.676], [-1.556, 8.07, 4.673], [3.112, 5.375, 4.675], [0.004, 5.382, 4.668], [-0.001, -0.002, 4.685], [1.553, 2.686, 4.673], [-0.01, 8.962, 5.283], [1.554, 0.896, 5.295], [1.559, 6.278, 5.255], [-1.546, 6.28, 5.28], [3.098, 3.579, 5.284], [0.007, 3.59, 5.278], [1.574, 6.287, 7.127], [0.015, 3.592, 7.164], [-1.539, 6.288, 7.168], [3.088, 3.572, 7.177], [-0.022, 8.956, 7.176], [-3.116, 8.959, 7.194], [-3.097, 5.385, 7.722], [-1.542, 2.695, 7.726], [-0.015, 10.749, 7.759], [0.037, 5.399, 7.771], [1.529, 2.678, 7.836], [-1.574, 8.057, 7.843], [-3.122, 5.414, 9.582], [-1.529, 2.65, 9.589], [-0.075, 10.712, 9.636], [0.131, 5.454, 9.645], [1.512, 2.694, 9.759], [-1.569, 8.034, 9.774], [3.08, 3.594, 10.17], [0.008, 8.934, 10.182], [1.697, 6.355, 10.238], [-1.51, 6.154, 10.272], [-0.078, 3.683, 10.287], [1.449, 0.845, 10.351], [-1.5, 4.511, 11.628], [-3.645, 8.657, 12.248], [3.265, 4.368, 12.263], [0.776, 8.681, 12.292], [-1.471, 7.09, 12.345], [1.03, 5.912, 12.404], [0.736, 3.261, 12.382], [-1.531, 9.818, 12.458], [-0.704, 5.843, 14.56], [-0.858, 3.146, 14.513], [1.539, 1.898, 14.588], [-3.039, 7.25, 14.537], [1.535, 7.309, 14.609], [3.906, 3.173, 14.622], [-0.787, 8.536, 14.563], [1.593, 4.561, 14.583], [-2.304, 5.904, 16.795], [-0.027, 1.868, 16.761], [2.348, 3.201, 16.835], [-0.019, 7.21, 16.816], [0.027, 9.907, 16.804], [2.326, 5.904, 16.818], [-2.334, 8.588, 16.806], [-0.002, 4.514, 16.79], [0.763, 5.908, 19.033], [3.121, 1.843, 19.072], [0.773, 0.513, 19.041], [-1.547, 4.56, 19.05], [-1.553, 7.249, 19.056], [0.778, 3.209, 19.037], [0.774, 8.58, 19.035], [3.103, 4.558, 19.052]]}, "structure_relaxed_in_r2scan": {"lattice_angstrom": [[4.659, 2.69, 0.0], [-4.659, 8.069, 0.0], [2.339, 0.049, 36.201]], "species": ["V", "V", "Pd", "Pd", "Pd", "Pd", "Pd", "Pd", "V", "Pd", "Pd", "Pd", "Pd", "Pd", "Pd", "Pd", "Al", "Al", "Al", "Al", "Al", "Al", "N", "N", "N", "N", "N", "N", "Al", "Al", "Al", "Al", "Al", "Al", "N", "N", "N", "N", "N", "N", "Al", "Al", "Al", "Al", "Al", "Al", "N", "N", "N", "N", "N", "N", "Al", "Al", "Al", "Al", "Al", "Al", "N", "N", "N", "N", "N", "N", "Al", "Al", "Al", "Al", "Al", "Al", "N", "N", "N", "N", "N", "N", "Al", "Al", "Al", "Al", "Al", "Al", "N", "N", "N", "N", "N", "N", "Al", "Al", "Al", "Al", "Al", "Al", "N", "N", "N", "N", "N", "N", "Al", "Al", "Al", "Al", "Al", "Al", "N", "N", "N", "N", "N", "N", "Al", "Al", "Al", "Al", "Al", "Al", "N", "N", "N", "N", "N", "N", "V", "V", "Pd", "Pd", "Pd", "Pd", "Pd", "Pd", "Pd", "Pd", "Pd", "Pd", "Pd", "Pd", "V", "V", "V", "V", "Pd", "Pd", "Pd", "Pd", "Pd", "Pd", "V", "V", "Pd", "Pd", "Pd", "Pd", "Pd", "Pd"], "cartesian_positions_angstrom": [[1.573, 5.86, -14.898], [-0.745, 9.845, -14.913], [-3.088, 8.578, -14.975], [-0.795, 4.518, -14.956], [-0.75, 7.19, -14.982], [-0.781, 1.825, -14.973], [1.57, 3.186, -14.94], [-3.114, 5.829, -14.949], [-0.007, 3.208, -12.921], [-0.006, 5.858, -12.715], [-0.031, 0.563, -12.688], [-2.287, 4.502, -12.636], [-0.042, 8.601, -12.613], [2.263, 1.881, -12.602], [2.31, 4.547, -12.612], [-2.358, 7.224, -12.602], [-1.577, 8.079, -10.325], [-3.094, 5.382, -10.308], [3.065, 5.381, -10.287], [1.592, 2.674, -10.282], [0.021, 5.39, -10.276], [-4.665, 8.077, -10.277], [0.003, 3.572, -9.73], [-0.003, 8.96, -9.692], [-1.545, 6.278, -9.676], [1.55, 0.89, -9.639], [1.549, 6.291, -9.629], [3.106, 3.596, -9.632], [-0.0, 3.576, -7.784], [-0.001, 8.958, -7.773], [-1.554, 6.275, -7.768], [-3.105, 8.958, -7.749], [1.553, 6.279, -7.745], [3.106, 3.585, -7.744], [-0.003, 5.367, -7.182], [-1.548, 2.692, -7.169], [1.547, 2.688, -7.171], [-0.001, 10.748, -7.167], [-1.548, 8.064, -7.169], [-3.107, 5.384, -7.169], [1.552, 8.07, -5.27], [-1.55, 8.066, -5.27], [3.109, 5.38, -5.269], [-0.002, 5.373, -5.275], [-0.0, -0.006, -5.269], [1.549, 2.688, -5.27], [-0.0, 8.963, -4.677], [1.553, 0.894, -4.682], [1.552, 6.274, -4.685], [-1.552, 6.273, -4.681], [3.105, 3.584, -4.683], [0.0, 3.585, -4.677], [0.0, 8.966, -2.781], [1.553, 0.897, -2.781], [1.553, 6.276, -2.781], [-1.553, 6.276, -2.781], [3.106, 3.586, -2.781], [0.0, 3.586, -2.781], [1.553, 8.069, -2.193], [-1.553, 8.069, -2.193], [3.106, 5.38, -2.193], [0.0, 5.38, -2.193], [0.0, 0.0, -2.193], [1.553, 2.69, -2.193], [1.553, 8.069, -0.294], [-1.553, 8.069, -0.294], [3.106, 5.38, -0.294], [0.0, 5.38, -0.294], [0.0, 0.0, -0.294], [1.553, 2.69, -0.294], [0.0, 8.966, 0.294], [1.553, 0.897, 0.294], [1.553, 6.276, 0.294], [-1.553, 6.276, 0.294], [3.106, 3.586, 0.294], [0.0, 3.586, 0.294], [0.0, 8.966, 2.193], [1.553, 0.897, 2.193], [1.553, 6.276, 2.193], [-1.553, 6.276, 2.193], [3.106, 3.586, 2.193], [0.0, 3.586, 2.193], [1.553, 8.069, 2.781], [-1.553, 8.069, 2.781], [3.106, 5.38, 2.781], [0.0, 5.38, 2.781], [0.0, 0.0, 2.781], [1.553, 2.69, 2.781], [1.551, 8.074, 4.681], [-1.558, 8.07, 4.677], [3.108, 5.376, 4.681], [0.001, 5.38, 4.676], [-0.005, -0.003, 4.69], [1.552, 2.686, 4.678], [-0.01, 8.96, 5.276], [1.551, 0.895, 5.281], [1.555, 6.278, 5.25], [-1.551, 6.28, 5.268], [3.098, 3.581, 5.277], [0.005, 3.587, 5.266], [1.57, 6.285, 7.138], [0.008, 3.588, 7.164], [-1.548, 6.284, 7.166], [3.089, 3.577, 7.184], [-0.018, 8.955, 7.181], [-3.116, 8.96, 7.186], [-3.1, 5.384, 7.721], [-1.546, 2.696, 7.719], [-0.011, 10.75, 7.744], [0.022, 5.394, 7.739], [1.531, 2.676, 7.806], [-1.575, 8.058, 7.815], [-3.116, 5.397, 9.606], [-1.535, 2.676, 9.609], [-0.076, 10.716, 9.631], [0.11, 5.439, 9.627], [1.51, 2.707, 9.741], [-1.567, 8.031, 9.752], [3.085, 3.598, 10.146], [0.002, 8.942, 10.167], [1.652, 6.333, 10.196], [-1.51, 6.174, 10.262], [-0.057, 3.673, 10.254], [1.457, 0.853, 10.328], [-1.434, 4.604, 11.748], [-3.613, 8.703, 12.211], [3.317, 4.38, 12.214], [0.828, 8.741, 12.252], [-1.407, 7.155, 12.339], [1.116, 5.958, 12.361], [0.766, 3.312, 12.373], [-1.492, 9.85, 12.451], [-0.697, 5.833, 14.491], [-0.891, 3.142, 14.449], [1.539, 1.94, 14.571], [-3.016, 7.287, 14.487], [1.518, 7.344, 14.579], [3.93, 3.188, 14.606], [-0.755, 8.572, 14.54], [1.587, 4.589, 14.548], [-2.291, 5.904, 16.744], [-0.007, 1.866, 16.744], [2.392, 3.207, 16.83], [-0.017, 7.182, 16.789], [0.064, 9.887, 16.758], [2.336, 5.9, 16.777], [-2.305, 8.594, 16.764], [0.027, 4.489, 16.718], [0.779, 5.91, 19.004], [3.144, 1.842, 19.036], [0.778, 0.521, 18.982], [-1.52, 4.578, 18.994], [-1.546, 7.26, 19.032], [0.794, 3.22, 19.012], [0.798, 8.582, 18.999], [3.12, 4.582, 19.04]]}}, {"contact_face": "(001)", "contact_strains_percent": [-0.9, -4.7], "area_angstrom2": 41.8, "formula": "Al45N45Pd36V12", "electron_barrier_eV": 2.27, "hole_barrier_eV": 3.34, "interface_energy_J_per_m2": 1.91, "rough_electron_barrier_at_the_opposite_face_eV": 3.07, "k_mesh": [6, 4, 1], "largest_force_eV_per_angstrom": 0.026, "relaxation_settled": true, "thickest_mixed_layer_angstrom": 0.0, "contact_atoms": 48, "contact_atoms_over_3.6_angstrom_from_the_semiconductors": 36, "structure_from_the_learned_potential": {"lattice_angstrom": [[4.659, 2.69, 0.0], [-6.212, 5.38, 0.0], [1.765, 0.389, 38.825]], "species": ["V", "V", "Pd", "Pd", "Pd", "V", "Pd", "Pd", "Pd", "Pd", "Pd", "Pd", "Al", "Al", "Al", "Al", "Al", "N", "N", "N", "N", "N", "Al", "Al", "Al", "Al", "Al", "N", "N", "N", "N", "N", "Al", "Al", "Al", "Al", "Al", "N", "N", "N", "N", "N", "Al", "Al", "Al", "Al", "Al", "N", "N", "N", "N", "N", "Al", "Al", "Al", "Al", "Al", "N", "N", "N", "N", "N", "Al", "Al", "Al", "Al", "Al", "N", "N", "N", "N", "N", "Al", "Al", "Al", "Al", "Al", "N", "N", "N", "N", "N", "Al", "Al", "Al", "Al", "Al", "N", "N", "N", "N", "N", "Al", "Al", "Al", "Al", "Al", "N", "N", "N", "N", "N", "V", "Pd", "Pd", "V", "Pd", "V", "Pd", "Pd", "Pd", "Pd", "Pd", "Pd", "Pd", "Pd", "Pd", "V", "V", "V", "Pd", "Pd", "Pd", "Pd", "Pd", "Pd", "Pd", "Pd", "Pd", "V", "V", "V", "Pd", "Pd", "Pd", "Pd", "Pd", "Pd"], "cartesian_positions_angstrom": [[1.226, 3.125, -14.629], [-1.365, 7.61, -14.628], [-0.129, 5.333, -14.526], [-3.644, 6.317, -14.539], [-1.073, 1.773, -14.542], [-2.454, 3.988, -14.497], [-4.379, 4.457, -12.586], [1.639, 4.776, -12.575], [-0.73, 3.504, -12.558], [-1.999, 5.716, -12.542], [3.512, 2.846, -12.467], [1.092, 1.654, -12.486], [-0.012, 5.372, -10.372], [1.557, 2.713, -10.25], [-6.187, 5.37, -10.249], [-3.113, 5.388, -10.263], [-1.55, 2.678, -10.268], [-3.118, 3.578, -9.701], [-0.003, 3.6, -9.671], [-1.54, 6.266, -9.67], [1.56, 0.906, -9.659], [3.118, 3.585, -9.66], [-3.114, 3.581, -7.761], [-0.003, 3.596, -7.747], [-1.546, 6.269, -7.746], [1.554, 0.899, -7.734], [3.109, 3.586, -7.734], [-3.104, 5.374, -7.185], [-1.556, 2.693, -7.184], [1.551, 2.694, -7.177], [0.002, 5.38, -7.17], [-1.55, 8.065, -7.177], [-3.104, 5.377, -5.268], [-1.553, 2.692, -5.268], [0.003, 5.38, -5.262], [0.001, -0.002, -5.264], [1.552, 2.691, -5.264], [1.554, 0.895, -4.69], [-3.105, 3.586, -4.686], [-1.553, 6.274, -4.687], [3.106, 3.587, -4.689], [-0.001, 3.586, -4.687], [1.553, 0.897, -2.781], [-3.106, 3.586, -2.781], [-1.553, 6.276, -2.781], [3.106, 3.586, -2.781], [0.0, 3.586, -2.781], [-3.106, 5.38, -2.193], [-1.553, 2.69, -2.193], [0.0, 5.38, -2.193], [0.0, 0.0, -2.193], [1.553, 2.69, -2.193], [-3.106, 5.38, -0.294], [-1.553, 2.69, -0.294], [0.0, 5.38, -0.294], [0.0, 0.0, -0.294], [1.553, 2.69, -0.294], [1.553, 0.897, 0.294], [-3.106, 3.586, 0.294], [-1.553, 6.276, 0.294], [3.106, 3.586, 0.294], [0.0, 3.586, 0.294], [1.553, 0.897, 2.193], [-3.106, 3.586, 2.193], [-1.553, 6.276, 2.193], [3.106, 3.586, 2.193], [0.0, 3.586, 2.193], [-3.106, 5.38, 2.781], [-1.553, 2.69, 2.781], [0.0, 5.38, 2.781], [0.0, 0.0, 2.781], [1.553, 2.69, 2.781], [-3.106, 5.379, 4.668], [-1.554, 2.696, 4.673], [0.0, 5.379, 4.668], [0.005, -0.004, 4.673], [1.553, 2.69, 4.666], [1.559, 0.898, 5.287], [-3.116, 3.59, 5.292], [-1.554, 6.265, 5.291], [3.107, 3.587, 5.261], [0.004, 3.59, 5.287], [3.111, 3.59, 7.129], [0.012, 3.594, 7.17], [-4.645, 6.282, 7.171], [-1.558, 6.251, 7.176], [-3.132, 3.594, 7.177], [-1.552, 8.059, 7.73], [-1.562, 2.696, 7.731], [1.578, 2.704, 7.785], [-0.009, 5.372, 7.842], [-3.114, 5.376, 7.842], [-1.542, 8.038, 9.575], [-1.573, 2.712, 9.577], [1.641, 2.739, 9.669], [-0.02, 5.339, 9.754], [-3.149, 5.381, 9.754], [3.222, 3.65, 10.231], [-0.001, 3.479, 10.232], [1.46, 0.947, 10.234], [-3.09, 3.547, 10.297], [-1.577, 6.307, 10.297], [-0.059, 1.754, 11.678], [-0.227, 4.313, 12.248], [-4.142, 5.719, 12.249], [-2.967, 3.317, 12.229], [2.447, 3.211, 12.296], [-1.713, 6.531, 12.23], [-1.219, 2.568, 14.092], [0.062, 0.346, 14.093], [-0.004, 6.284, 14.178], [-2.322, 4.921, 14.18], [2.434, 1.686, 14.548], [1.129, 3.95, 14.547], [0.468, 2.061, 16.278], [-1.8, 6.685, 16.271], [-2.879, 3.163, 16.268], [-0.649, 4.422, 16.3], [2.978, 3.51, 16.306], [-4.256, 5.294, 16.303], [-1.173, 2.619, 18.334], [2.456, 1.72, 18.226], [-0.079, 6.209, 18.304], [1.164, 3.953, 18.223], [0.134, 0.361, 18.342], [-2.425, 4.892, 18.296], [-0.618, 4.417, 20.282], [2.939, 3.497, 20.272], [-4.225, 5.324, 20.279], [-1.924, 6.648, 20.282], [-2.964, 3.068, 20.293], [0.656, 2.173, 20.272], [-2.436, 4.856, 22.298], [1.168, 3.957, 22.288], [0.144, 0.39, 22.24], [-0.115, 6.211, 22.268], [-1.162, 2.616, 22.278], [2.485, 1.718, 22.278]]}, "structure_relaxed_in_r2scan": {"lattice_angstrom": [[4.659, 2.69, 0.0], [-6.212, 5.38, 0.0], [1.646, 0.321, 38.867]], "species": ["V", "V", "Pd", "Pd", "Pd", "V", "Pd", "Pd", "Pd", "Pd", "Pd", "Pd", "Al", "Al", "Al", "Al", "Al", "N", "N", "N", "N", "N", "Al", "Al", "Al", "Al", "Al", "N", "N", "N", "N", "N", "Al", "Al", "Al", "Al", "Al", "N", "N", "N", "N", "N", "Al", "Al", "Al", "Al", "Al", "N", "N", "N", "N", "N", "Al", "Al", "Al", "Al", "Al", "N", "N", "N", "N", "N", "Al", "Al", "Al", "Al", "Al", "N", "N", "N", "N", "N", "Al", "Al", "Al", "Al", "Al", "N", "N", "N", "N", "N", "Al", "Al", "Al", "Al", "Al", "N", "N", "N", "N", "N", "Al", "Al", "Al", "Al", "Al", "N", "N", "N", "N", "N", "V", "Pd", "Pd", "V", "Pd", "V", "Pd", "Pd", "Pd", "Pd", "Pd", "Pd", "Pd", "Pd", "Pd", "V", "V", "V", "Pd", "Pd", "Pd", "Pd", "Pd", "Pd", "Pd", "Pd", "Pd", "V", "V", "V", "Pd", "Pd", "Pd", "Pd", "Pd", "Pd"], "cartesian_positions_angstrom": [[1.29, 3.165, -14.668], [-1.27, 7.667, -14.655], [-0.107, 5.344, -14.55], [-3.524, 6.359, -14.565], [-0.998, 1.844, -14.574], [-2.396, 4.024, -14.48], [-4.291, 4.486, -12.637], [1.679, 4.803, -12.615], [-0.692, 3.519, -12.524], [-1.929, 5.76, -12.508], [3.605, 2.914, -12.509], [1.197, 1.702, -12.533], [0.001, 5.377, -10.378], [1.555, 2.713, -10.275], [-6.192, 5.375, -10.27], [-3.116, 5.366, -10.3], [-1.569, 2.688, -10.296], [-3.121, 3.579, -9.663], [-0.001, 3.597, -9.669], [-1.542, 6.272, -9.676], [1.562, 0.903, -9.661], [3.113, 3.591, -9.658], [-3.116, 3.58, -7.77], [-0.006, 3.593, -7.769], [-1.549, 6.268, -7.771], [1.554, 0.898, -7.76], [3.106, 3.586, -7.758], [-3.106, 5.377, -7.173], [-1.556, 2.69, -7.172], [1.549, 2.692, -7.172], [-0.003, 5.378, -7.161], [-1.552, 8.065, -7.174], [-3.106, 5.378, -5.274], [-1.555, 2.691, -5.274], [-0.002, 5.378, -5.27], [-0.001, -0.002, -5.274], [1.55, 2.689, -5.273], [1.552, 0.895, -4.68], [-3.107, 3.586, -4.677], [-1.555, 6.276, -4.676], [3.105, 3.586, -4.68], [-0.001, 3.585, -4.676], [1.553, 0.897, -2.781], [-3.106, 3.586, -2.781], [-1.553, 6.276, -2.781], [3.106, 3.586, -2.781], [0.0, 3.586, -2.781], [-3.106, 5.38, -2.193], [-1.553, 2.69, -2.193], [0.0, 5.38, -2.193], [0.0, 0.0, -2.193], [1.553, 2.69, -2.193], [-3.106, 5.38, -0.294], [-1.553, 2.69, -0.294], [0.0, 5.38, -0.294], [0.0, 0.0, -0.294], [1.553, 2.69, -0.294], [1.553, 0.897, 0.294], [-3.106, 3.586, 0.294], [-1.553, 6.276, 0.294], [3.106, 3.586, 0.294], [0.0, 3.586, 0.294], [1.553, 0.897, 2.193], [-3.106, 3.586, 2.193], [-1.553, 6.276, 2.193], [3.106, 3.586, 2.193], [0.0, 3.586, 2.193], [-3.106, 5.38, 2.781], [-1.553, 2.69, 2.781], [0.0, 5.38, 2.781], [0.0, 0.0, 2.781], [1.553, 2.69, 2.781], [-3.104, 5.382, 4.677], [-1.55, 2.697, 4.682], [0.002, 5.38, 4.677], [0.007, -0.001, 4.682], [1.557, 2.692, 4.676], [1.561, 0.901, 5.278], [-3.11, 3.592, 5.276], [-1.55, 6.271, 5.277], [3.111, 3.59, 5.258], [0.008, 3.591, 5.278], [3.114, 3.591, 7.144], [0.016, 3.598, 7.18], [-4.641, 6.285, 7.18], [-1.552, 6.262, 7.176], [-3.117, 3.595, 7.176], [-1.546, 8.067, 7.721], [-1.552, 2.696, 7.721], [1.576, 2.703, 7.769], [0.0, 5.385, 7.8], [-3.103, 5.377, 7.801], [-1.539, 8.054, 9.593], [-1.559, 2.71, 9.593], [1.63, 2.734, 9.68], [-0.016, 5.357, 9.728], [-3.133, 5.377, 9.728], [3.207, 3.644, 10.224], [0.002, 3.525, 10.197], [1.5, 0.929, 10.199], [-3.086, 3.549, 10.261], [-1.574, 6.312, 10.261], [-0.086, 1.744, 11.759], [-0.252, 4.322, 12.223], [-4.145, 5.685, 12.221], [-3.013, 3.336, 12.211], [2.44, 3.204, 12.31], [-1.719, 6.476, 12.213], [-1.303, 2.526, 14.004], [-0.014, 0.292, 13.995], [0.005, 6.292, 14.163], [-2.309, 4.924, 14.162], [2.35, 1.631, 14.558], [1.042, 3.902, 14.556], [0.3, 1.963, 16.216], [-1.802, 6.711, 16.232], [-2.859, 3.149, 16.232], [-0.66, 4.431, 16.324], [2.816, 3.418, 16.323], [-4.255, 5.28, 16.331], [-1.244, 2.581, 18.357], [2.385, 1.684, 18.196], [-0.078, 6.198, 18.301], [1.09, 3.905, 18.202], [0.075, 0.319, 18.364], [-2.432, 4.897, 18.282], [-0.667, 4.391, 20.292], [2.868, 3.443, 20.284], [-4.242, 5.323, 20.293], [-1.936, 6.64, 20.278], [-3.0, 3.046, 20.297], [0.576, 2.131, 20.275], [-2.471, 4.829, 22.328], [1.11, 3.923, 22.284], [0.106, 0.373, 22.261], [-0.154, 6.195, 22.259], [-1.224, 2.583, 22.3], [2.452, 1.692, 22.319]]}}], "notes_on_the_results": {"notes": ["the search could add or remove atoms at the chemical potentials given, as if from a reservoir, and the interface energy includes what that gained; had the two crystals been their only source, with pure elements left over, the same cells would give 1.95 J/m², or less if those elements reacted in turn"]}, "run_times": ["structure search with the learned potential PET-MAD, 4 runs (138 to 242 atoms): 523 to 1,711 s each on 16 vCPUs (AMD EPYC, Intel Xeon).", "r²SCAN relaxation in our DFT code, 3 runs (138 to 242 atoms): 320 to 1,587 s each on 16 vCPUs (AMD EPYC).", "r²SCAN single point in our DFT code (242 atoms): 5,204 s on 16 vCPUs (Intel Xeon).", "r²SCAN single point in our DFT code, 2 runs (138 to 156 atoms): 202 to 305 s each on 16 vCPUs (AMD EPYC, Intel Xeon)."]}